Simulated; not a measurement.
{"formula": "Ba4Ru3O10", "space_group": "Cmce", "property": "relaxed structure and ground state", "method": {"name": "B3LYP", "program": "dft", "in_general": "The crystal is relaxed with density functional theory in a plane-wave PAW code, using B3LYP, a hybrid functional that was fitted to molecules, with a fifth of exact exchange, with spin. DFT starts from a learned potential's guess (PET-MAD or PET-OMat) where that lies near the starting structure, and from the starting structure too where the guess goes far. A few collinear magnetic orders are tried wherever a moment survives, and the relaxation keeps the starting symmetry unless such an order lowers it. All this is at 0 K, for perfectly ordered crystals, without zero-point energy, spin–orbit coupling, a Hubbard U or long-range dispersion forces. Here r²SCAN relaxes each crystal first and searches its magnetic orders. B3LYP then relaxes it again on a coarser k-mesh, and its energy is corrected to the usual mesh by the change that r²SCAN shows between the two. In HSE06, where we tested it, that leaves an error of about 2 meV per atom in an insulator, and up to 20 in a metal. Where both functionals give a crystal no moments and a gap of over 0.15 eV, and r²SCAN shows that the coarser mesh displaces its structure, that is corrected in the same way."}, "values": {"volume_Å3_per_atom": 15.28, "density_g_per_cm3": 6.47, "formation_energy_eV_per_atom": -2.131, "band_gap_eV": 1.89, "least_direct_gap_eV": 1.89, "magnetic_order": "antiferromagnetic", "net_spin_moment_μB_per_formula_unit": 0.0, "largest_atomic_spin_moment_μB": 1.22}, "structure": {"cell": {"a": 5.857, "b": 13.353, "c": 13.282}, "sites": [["Ba", "8f", 0, 0.0371, 0.3611], ["Ba", "8f", 0, 0.2399, 0.1103], ["Ru", "4a", 0, 0, 0], ["Ru", "8f", 0, 0.1221, 0.8508], ["O", "8e", 0.25, 0.3816, 0.25], ["O", "8f", 0, 0.0354, 0.1519], ["O", "8f", 0, 0.2348, 0.3518], ["O", "16g", 0.2293, 0.1111, 0.9614]], "relaxed_in": "B3LYP", "starting_structure": "a calculated one from the Materials Project", "before_relaxation": {"space_group": "Cmce", "cell": {"a": 5.823, "b": 13.325, "c": 13.107}, "sites": [["Ba", "8f", 0, 0.0352, 0.3616], ["Ba", "8f", 0, 0.2403, 0.1118], ["Ru", "4a", 0, 0, 0], ["Ru", "8f", 0, 0.1233, 0.8515], ["O", "8e", 0.25, 0.3796, 0.25], ["O", "8f", 0, 0.034, 0.1518], ["O", "8f", 0, 0.2334, 0.353], ["O", "16g", 0.2308, 0.1099, 0.9651]]}}, "notes_on_the_results": {"notes": ["Relaxed Ba₄Ru₃O₁₀: space group Cmce, 34 atoms in the primitive cell, 15.28 Å³ per atom, 6.47 g/cm³", "Neighbours: Ba1 has 10 O at 2.64 to 3.01 Å. Ba2 has 10 O at 2.72 to 3.21 Å [1 more O at 3.45 Å]. Ru1 has 6 O at 2.07 Å and 2 Ru at 2.57 Å [RuO₆ octahedron, angles 81 to 99°]. Ru2 has 6 O at 1.91 to 2.10 Å and 1 Ru at 2.57 Å [RuO₆ octahedron, uneven bonds, angles 85 to 95°]. O1 has 2 Ru at 1.98 Å (177° apart) and 4 Ba (2 at 2.94 and 2 at 3.03 Å). O2 and O4 have 2 Ru at 2.00 to 2.10 Å (76 to 78° apart) and 4 Ba at 2.72 to 3.01 Å. O3 has 1 Ru at 1.91 Å and 4 Ba (1 at 2.64, 2 at 2.97 and 1 at 3.21 Å). The shortest Ba–Ru distance is 3.50 Å and Ba–Ba 3.82 Å.", "Formation energy: −2.131 eV per atom, from bcc Ba (space group Im-3m), hcp Ru (space group P6_3/mmc) and O₂ molecules.", "Magnetism: antiferromagnetic, with no net moment. Spins are opposed in all of the Ru2–Ru2 pairs at 3.97 Å and in all at 5.13 Å. The spins form alternating (001) layers, 2.7 to 4.0 Å apart. The pairs that O bridges at over 140° are Ru–O–Ru at 3.97 Å (177°), all opposed. The moments within atomic spheres, whose radii are about 0.4 of each atom's shortest bond and so grow with it, are Ru2 ±1.22, O2 ±0.05, O3 ±0.17, O4 ±0.07 μB. r²SCAN searched the magnetic orders from 13 collinear starts, and its best with opposed spins was then relaxed in B3LYP, as were parallel spins. In B3LYP it lies 26 meV per magnetic atom below them. On B3LYP's own k-mesh, which can miss the band edges, the parallel state's gap is 0.80 eV, against this one's 1.90. In r²SCAN itself, the best order with opposed spins lies 25 meV per magnetic atom below parallel spins. The parallel state has little or no gap there.", "r²SCAN had relaxed the crystal to 14.78 Å³ per atom.", "Band gap (B3LYP): 1.89 eV, direct, at Γ. The valence bands are as high at a point near k = (0.17, 0.5, 0), to within 0.01 eV. On this structure r²SCAN's gap is 0.45 eV, from the zone-boundary point k = (0, 1, 0) to Γ, and its least direct gap is 0.47 eV. Here k is in the reciprocal axes of the conventional cell."]}, "run_times": {"this_calculation": ["The learned potential PET-MAD, first guess at the structure, which DFT may not use (34 atoms): 12 s on 4 vCPUs (AMD EPYC).", "r²SCAN single point, 15 runs (spin-polarised): from 14 s (34 atoms, 48 k-points, light settings) to 3.3 min (68 atoms, 54 k-points, light settings) on 16 vCPUs, summing to 12 min.", "r²SCAN single point, 7 runs: from 16 s (34 atoms, 48 k-points, light settings) to 3.0 min (34 atoms, 48 k-points, spin-polarised, light settings) on 4 vCPUs, summing to 9.6 min.", "r²SCAN relaxation, 2 runs (34 atoms, 80 k-points): 46 s (9 steps) and 76 s (spin-polarised, 10 steps) on 16 vCPUs (AMD EPYC).", "r²SCAN relaxation (34 atoms, 48 k-points, spin-polarised, 6 steps): 2.6 min on 4 vCPUs (Intel Xeon 6975P-C).", "B3LYP single point, 2 runs (34 atoms, 12 k-points, spin-polarised): 82 s to 2.9 min each on 16 vCPUs.", "B3LYP single point (34 atoms, 24 k-points, spin-polarised): 3.0 min on 32 vCPUs (Intel Xeon).", "PBEsol+U single point, 7 runs (34 atoms, 12 k-points, spin-polarised): 19 to 61 s each on 4 vCPUs, summing to 5.1 min.", "PBEsol+U search for the lowest filling of the orbitals, 2 runs (34 atoms, 12 k-points, spin-polarised, light settings): 9.6 to 20 min each on 4 vCPUs (Intel Xeon).", "PBEsol+U single point (34 atoms, 12 k-points, spin-polarised): 1.9 min on 4 vCPUs (Intel Xeon).", "B3LYP single point, 2 runs (34 atoms, 12 k-points, spin-polarised): 6.3 to 8.1 min each on 16 vCPUs (AMD EPYC).", "B3LYP relaxation, 2 runs (34 atoms, 12 k-points, spin-polarised): 4.7 min (8 steps) and 19 min (7 steps) on 16 vCPUs.", "r²SCAN single point with band energies, 2 runs (34 atoms, 80 k-points, spin-polarised): 72 s (bands at 31 k-points) and 2.0 min (bands at 72 k-points) on 16 vCPUs (AMD EPYC).", "B3LYP single point with band energies (34 atoms, 24 k-points, bands at 5 k-points, spin-polarised): 8.0 min on 32 vCPUs (Intel Xeon).", "Together these used 25 vCPU-hours."]}}